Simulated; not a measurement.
{"material": "amorphous B₀.₉Ti₀.₁O₁.₅₅ on GaAs", "family": "amorphous insulators on silicon, germanium and other cubic channels", "design": {"channel": "GaAs", "host": "B", "guest": "Ti", "share": 0.1, "nitrogen": 0}, "what": "one periodic stack of amorphous B₀.₉Ti₀.₁O₁.₅₅ and GaAs(001), with two interfaces", "formula": "Ga48Ti6As40B56O108", "method": "A stack is periodic, with two abrupt interfaces on GaAs(001), and has no native oxide, interlayer, hydrogen or fixed charge. Both of the channel's faces end in Ga. The insulator has just enough extra anions to take the electrons of the faces' cut bonds. The insulator was melted and quenched between the faces by the learned potential PET-MAD, with every mass set to 25 u, under restraints that keep the channel whole, its back bonds free of anions, the anions apart and the film unpolarised. Then r²SCAN relaxed it for up to about eight steps at one k-point, with the channel's inner planes held, and lined up the two sides by the potentials at their atoms. The insulator's edges are medians over 6 cells of the glass alone, which PET-MAD quenched and r²SCAN relaxed. They are from PBE0 with 1/ε∞ of exact exchange, in one snapshot of PET-MAD's zero-point and 300 K vibrations. The channel's edges are HSE06's at r²SCAN's lattice, with the valence edge raised as spin–orbit coupling raises r²SCAN's. The code is our DFT code, but for the channel's lattice and spin–orbit shift and the glass's ε∞, which are VASP's.", "check_against_measurements": {"summary": "This method failed its check, against internal photoemission from one group on 12 channels and photoemission from seven groups on silicon. Between channels, a change in the insulator's conduction edge over the channel's valence edge was 0.68 eV off (root mean square), where 0.5 was allowed and predicting no change gives 0.70. A change of insulator was 0.69 eV off for electrons, against 0.64, and 0.87 for holes, against 0.92. Without silica, both were about twice as far off as predicting no change. Against internal photoemission, the conduction edges of insulators other than silica lay 0.5 eV too low on silicon, on average, and 0.5 eV too high on germanium. Barriers for holes were 0.7 eV too high on average, and Al₂O₃'s and HfO₂'s on silicon 0.9 to 2.3 eV too high. Nine of the alloy channels weren't compared, SiGe among them. The channel's gap, which the barrier for electrons subtracts, is unchecked, as are the density, the permittivity and the bonds.", "properties": {}}, "caveats": ["The potential feels no long-range field, and it sets where the ions near the interface end up, and so the interface's dipole. Melting eight pairs again in r²SCAN moved their mean barriers by up to 0.7 eV, and the standard errors leave that out.", "A stack has a gap if r²SCAN gives it over 0.3 eV at its one k-point. The others are averaged in, and the mean is unsound if they are the majority.", "By our own rule, a cell is partly crystallised if its cations' strongest Bragg peak is over half a perfect crystal's. Glassy ones have 0.15 to 0.4 of it, and some lie between.", "The hybrid's gaps of these glasses can miss those of real films by about 2 eV either way. Silica's is 9.9 eV against a measured 8.9 (Afanas'ev and Stesmans, 2000)."], "this_stack": {"electron_barrier_ev": 2.702, "hole_barrier_ev": 4.739, "r2scan_gap_at_one_k_point_ev": 1.592}, "mean_of_all_stacks": {"electron_barrier_ev": 2.68, "hole_barrier_ev": 4.761, "percent_with_a_gap": 90.0}, "partly_crystallised": false, "strongest_bragg_peak_of_the_cations": 0.18, "mean_atom_of_the_channel_faces": {"bonds_to_insulator_anions": 1.938, "bonds_to_insulator_cations": 0.0, "bonds_along_the_face": 0.0, "share_with_under_four_bonds": 0.125}, "largest_force_left_ev_angstrom": 0.258, "quench_ps": 14.1, "structure_from_learned_potential": {"lattice_angstrom": [[11.336, 0.0, 0.0], [0.0, 11.336, 0.0], [0.0, 0.0, 33.951]], "sites_fractional": [["Ga", 0.9798, 0.0234, 0.429], ["Ga", 0.2693, 0.2833, 0.4221], ["Ga", 0.9852, 0.4566, 0.4142], ["Ga", 0.2324, 0.7525, 0.4003], ["Ga", 0.4762, 0.9806, 0.4154], ["Ga", 0.7569, 0.2532, 0.4114], ["Ga", 0.4805, 0.4894, 0.4238], ["Ga", 0.8034, 0.774, 0.4241], ["As", 0.1296, 0.3637, 0.3735], ["As", 0.3618, 0.1238, 0.3789], ["As", 0.0986, 0.8864, 0.3732], ["As", 0.3763, 0.6197, 0.3743], ["As", 0.6203, 0.3834, 0.378], ["As", 0.8744, 0.1172, 0.3733], ["As", 0.631, 0.8672, 0.38], ["As", 0.884, 0.6228, 0.3774], ["Ga", 0.9985, 0.2442, 0.3328], ["Ga", 0.2427, 0.9972, 0.3343], ["Ga", 0.9991, 0.7455, 0.3323], ["Ga", 0.2482, 0.4991, 0.3329], ["Ga", 0.499, 0.2472, 0.3364], ["Ga", 0.7438, 0.9941, 0.3342], ["Ga", 0.5029, 0.7501, 0.3346], ["Ga", 0.7488, 0.5048, 0.3355], ["As", 0.125, 0.125, 0.2922], ["As", 0.375, 0.375, 0.2922], ["As", 0.125, 0.625, 0.2922], ["As", 0.375, 0.875, 0.2922], ["As", 0.625, 0.125, 0.2922], ["As", 0.875, 0.375, 0.2922], ["As", 0.625, 0.625, 0.2922], ["As", 0.875, 0.875, 0.2922], ["Ga", 0.0, 0.0, 0.2504], ["Ga", 0.25, 0.25, 0.2504], ["Ga", 0.0, 0.5, 0.2504], ["Ga", 0.25, 0.75, 0.2504], ["Ga", 0.5, 0.0, 0.2504], ["Ga", 0.75, 0.25, 0.2504], ["Ga", 0.5, 0.5, 0.2504], ["Ga", 0.75, 0.75, 0.2504], ["As", 0.125, 0.375, 0.2087], ["As", 0.375, 0.125, 0.2087], ["As", 0.125, 0.875, 0.2087], ["As", 0.375, 0.625, 0.2087], ["As", 0.625, 0.375, 0.2087], ["As", 0.875, 0.125, 0.2087], ["As", 0.625, 0.875, 0.2087], ["As", 0.875, 0.625, 0.2087], ["Ga", 0.0, 0.25, 0.1669], ["Ga", 0.25, 0.0, 0.1669], ["Ga", 0.0, 0.75, 0.1669], ["Ga", 0.25, 0.5, 0.1669], ["Ga", 0.5, 0.25, 0.1669], ["Ga", 0.75, 0.0, 0.1669], ["Ga", 0.5, 0.75, 0.1669], ["Ga", 0.75, 0.5, 0.1669], ["As", 0.125, 0.125, 0.1252], ["As", 0.375, 0.375, 0.1252], ["As", 0.125, 0.625, 0.1252], ["As", 0.375, 0.875, 0.1252], ["As", 0.625, 0.125, 0.1252], ["As", 0.875, 0.375, 0.1252], ["As", 0.625, 0.625, 0.1252], ["As", 0.875, 0.875, 0.1252], ["Ga", 0.0015, 0.9994, 0.0849], ["Ga", 0.2521, 0.2484, 0.0861], ["Ga", 0.0019, 0.503, 0.0835], ["Ga", 0.2501, 0.7549, 0.0829], ["Ga", 0.4995, 0.0029, 0.0826], ["Ga", 0.7481, 0.2514, 0.0831], ["Ga", 0.5082, 0.4998, 0.0824], ["Ga", 0.7528, 0.7451, 0.0821], ["As", 0.1314, 0.3734, 0.0466], ["As", 0.3698, 0.1297, 0.0424], ["As", 0.1308, 0.8876, 0.042], ["As", 0.3855, 0.6337, 0.0406], ["As", 0.6422, 0.3874, 0.0381], ["As", 0.8835, 0.13, 0.0453], ["As", 0.6347, 0.8814, 0.0397], ["As", 0.8823, 0.6243, 0.0386], ["Ga", 0.0119, 0.2511, 0.0023], ["Ga", 0.2149, 0.0416, 0.9976], ["Ga", 0.9978, 0.772, 0.0018], ["Ga", 0.2606, 0.4913, 0.0075], ["Ga", 0.4855, 0.2768, 0.0084], ["Ga", 0.7819, 0.9987, 0.002], ["Ga", 0.5082, 0.7624, 0.9986], ["Ga", 0.8143, 0.4688, 0.9917], ["Ti", 0.8438, 0.3731, 0.6054], ["B", 0.6523, 0.0871, 0.4693], ["O", 0.3259, 0.2361, 0.7871], ["B", 0.8627, 0.0406, 0.7507], ["O", 0.0965, 0.048, 0.8622], ["B", 0.7162, 0.1881, 0.8727], ["O", 0.1629, 0.1, 0.7856], ["B", 0.1459, 0.6693, 0.7831], ["O", 0.394, 0.2902, 0.9184], ["B", 0.8793, 0.7331, 0.8903], ["B", 0.913, 0.2514, 0.4716], ["O", 0.4283, 0.0855, 0.914], ["B", 0.3437, 0.6378, 0.7572], ["Ti", 0.5504, 0.9072, 0.4964], ["B", 0.5163, 0.69, 0.6374], ["O", 0.7884, 0.827, 0.6095], ["B", 0.4506, 0.9568, 0.7301], ["O", 0.4487, 0.5902, 0.7685], ["B", 0.3754, 0.3428, 0.7922], ["B", 0.3615, 0.6432, 0.6826], ["O", 0.7411, 0.247, 0.6772], ["B", 0.6816, 0.5511, 0.6492], ["O", 0.1421, 0.71, 0.5292], ["O", 0.7264, 0.6583, 0.4507], ["O", 0.8058, 0.1256, 0.7291], ["B", 0.6257, 0.2133, 0.6733], ["O", 0.3287, 0.4214, 0.8204], ["O", 0.0884, 0.7362, 0.8103], ["O", 0.9265, 0.4743, 0.7702], ["B", 0.2563, 0.1498, 0.8041], ["B", 0.3699, 0.3909, 0.939], ["O", 0.2345, 0.7655, 0.4526], ["O", 0.8217, 0.4214, 0.556], ["O", 0.8979, 0.5195, 0.5026], ["B", 0.4399, 0.3075, 0.6488], ["B", 0.9206, 0.8939, 0.9376], ["B", 0.0516, 0.7649, 0.5087], ["O", 0.4717, 0.6863, 0.6756], ["B", 0.0269, 0.7054, 0.6], ["O", 0.5361, 0.0524, 0.4612], ["O", 0.6967, 0.6949, 0.7448], ["O", 0.0518, 0.4261, 0.7188], ["B", 0.4516, 0.1909, 0.9294], ["B", 0.3328, 0.1377, 0.6083], ["O", 0.967, 0.7625, 0.8644], ["O", 0.6993, 0.0747, 0.8598], ["B", 0.0135, 0.311, 0.7223], ["O", 0.6714, 0.2161, 0.909], ["O", 0.1235, 0.4788, 0.8422], ["O", 0.604, 0.6159, 0.6265], ["O", 0.0755, 0.7449, 0.9558], ["O", 0.3183, 0.979, 0.962], ["O", 0.984, 0.6975, 0.4843], ["O", 0.0195, 0.8795, 0.5151], ["O", 0.1129, 0.015, 0.6103], ["B", 0.161, 0.6619, 0.9528], ["Ti", 0.8712, 0.9459, 0.5104], ["B", 0.2483, 0.4467, 0.5335], ["B", 0.7826, 0.9881, 0.8574], ["B", 0.0246, 0.5035, 0.7486], ["O", 0.8061, 0.458, 0.825], ["B", 0.6195, 0.6632, 0.4684], ["B", 0.1219, 0.116, 0.5905], ["O", 0.7704, 0.4302, 0.8943], ["O", 0.7472, 0.9568, 0.6632], ["O", 0.5931, 0.0974, 0.6736], ["B", 0.6534, 0.1586, 0.9433], ["O", 0.7104, 0.5871, 0.6863], ["O", 0.0732, 0.8123, 0.6114], ["B", 0.8294, 0.2094, 0.7015], ["O", 0.4884, 0.9405, 0.5424], ["O", 0.0377, 0.1789, 0.5708], ["B", 0.2545, 0.6713, 0.524], ["B", 0.914, 0.1502, 0.5709], ["O", 0.599, 0.7601, 0.4934], ["O", 0.3544, 0.0212, 0.6096], ["O", 0.9056, 0.3466, 0.9786], ["B", 0.3431, 0.6071, 0.9168], ["O", 0.8037, 0.8294, 0.54], ["O", 0.8573, 0.8045, 0.922], ["O", 0.1894, 0.2367, 0.4685], ["O", 0.9346, 0.2663, 0.6958], ["O", 0.2862, 0.1075, 0.8407], ["O", 0.9005, 0.6409, 0.8118], ["O", 0.9786, 0.048, 0.7613], ["O", 0.1355, 0.0409, 0.4452], ["B", 0.9832, 0.576, 0.4816], ["B", 0.6339, 0.833, 0.8485], ["O", 0.7652, 0.2712, 0.8495], ["B", 0.9977, 0.0061, 0.8798], ["Ti", 0.4715, 0.9207, 0.5949], ["O", 0.2665, 0.673, 0.7855], ["O", 0.7009, 0.0003, 0.4934], ["B", 0.6712, 0.5944, 0.724], ["O", 0.8783, 0.9017, 0.4491], ["B", 0.0883, 0.4904, 0.6163], ["Ti", 0.1965, 0.2542, 0.5301], ["O", 0.737, 0.459, 0.6321], ["O", 0.5989, 0.823, 0.8104], ["O", 0.1942, 0.4336, 0.6235], ["B", 0.2884, 0.479, 0.6432], ["O", 0.9918, 0.9715, 0.9188], ["O", 0.2896, 0.5589, 0.5333], ["B", 0.0651, 0.1317, 0.7653], ["O", 0.5254, 0.7867, 0.9475], ["O", 0.0937, 0.5989, 0.7554], ["Ti", 0.6722, 0.842, 0.7629], ["O", 0.2629, 0.9738, 0.8947], ["O", 0.8791, 0.0564, 0.5493], ["O", 0.1841, 0.0928, 0.5138], ["O", 0.0892, 0.6088, 0.6099], ["O", 0.4034, 0.2199, 0.6241], ["B", 0.7854, 0.5397, 0.9111], ["O", 0.4466, 0.6473, 0.9016], ["O", 0.6987, 0.1867, 0.4565], ["O", 0.9318, 0.1336, 0.4695], ["O", 0.2301, 0.1753, 0.5876], ["O", 0.325, 0.3481, 0.5344], ["B", 0.5117, 0.4905, 0.7604], ["O", 0.6162, 0.4982, 0.741], ["O", 0.8982, 0.0176, 0.8579], ["O", 0.3751, 0.3843, 0.4407], ["O", 0.765, 0.5554, 0.9501], ["O", 0.2949, 0.5953, 0.6529], ["O", 0.5462, 0.3012, 0.6675], ["O", 0.9046, 0.9044, 0.9791], ["B", 0.7828, 0.3904, 0.8566], ["B", 0.8394, 0.7854, 0.5753], ["B", 0.2228, 0.4498, 0.8318], ["O", 0.3528, 0.0016, 0.7284], ["O", 0.5994, 0.9855, 0.6156], ["O", 0.4153, 0.8745, 0.4595], ["O", 0.8196, 0.6298, 0.8867], ["B", 0.6465, 0.0123, 0.6514], ["B", 0.2156, 0.0417, 0.8653], ["O", 0.9362, 0.9516, 0.6383], ["B", 0.9847, 0.7105, 0.8284], ["O", 0.4706, 0.7695, 0.6115], ["O", 0.9106, 0.3044, 0.5077], ["B", 0.335, 0.0101, 0.9241], ["O", 0.7478, 0.8741, 0.8542], ["O", 0.3309, 0.4861, 0.9196], ["O", 0.0598, 0.2461, 0.7523], ["O", 0.9892, 0.4239, 0.6171], ["O", 0.5671, 0.8032, 0.8799], ["O", 0.8432, 0.2107, 0.5955], ["B", 0.3296, 0.7962, 0.4738], ["O", 0.2558, 0.6821, 0.9275], ["O", 0.5398, 0.1986, 0.9597], ["O", 0.7205, 0.0788, 0.9601], ["O", 0.9255, 0.7005, 0.5778], ["O", 0.8914, 0.325, 0.4376], ["B", 0.5119, 0.7465, 0.9099], ["O", 0.1196, 0.1553, 0.979], ["O", 0.057, 0.5216, 0.4562], ["O", 0.3412, 0.7488, 0.5107], ["O", 0.1324, 0.4078, 0.5327], ["B", 0.8795, 0.4157, 0.5211], ["B", 0.0381, 0.9237, 0.619], ["B", 0.824, 0.9081, 0.6364], ["O", 0.47, 0.3797, 0.7708], ["O", 0.5542, 0.9073, 0.7327], ["B", 0.8803, 0.5256, 0.8033], ["O", 0.5312, 0.5852, 0.4629], ["O", 0.3785, 0.389, 0.9801], ["O", 0.1564, 0.564, 0.9758], ["B", 0.1658, 0.114, 0.4748], ["O", 0.3126, 0.6503, 0.7189], ["O", 0.7976, 0.9436, 0.7625], ["O", 0.3803, 0.4094, 0.6553]]}, "structure_after_r2scan": {"lattice_angstrom": [[11.336, 0.0, 0.0], [0.0, 11.336, 0.0], [0.0, 0.0, 33.951]], "sites_fractional": [["Ga", 0.9828, 0.0275, 0.4275], ["Ga", 0.2763, 0.2877, 0.4193], ["Ga", 0.9877, 0.4627, 0.4129], ["Ga", 0.2351, 0.7527, 0.401], ["Ga", 0.4787, 0.9847, 0.4157], ["Ga", 0.7599, 0.2599, 0.4106], ["Ga", 0.4839, 0.4966, 0.4225], ["Ga", 0.8051, 0.78, 0.4241], ["As", 0.1311, 0.3666, 0.3728], ["As", 0.3658, 0.1261, 0.3783], ["As", 0.1014, 0.8872, 0.3742], ["As", 0.3774, 0.6223, 0.3737], ["As", 0.6227, 0.3873, 0.3776], ["As", 0.8742, 0.1211, 0.3729], ["As", 0.632, 0.8701, 0.3806], ["As", 0.8843, 0.6267, 0.3773], ["Ga", 0.9999, 0.2461, 0.3325], ["Ga", 0.2445, 0.9983, 0.3344], ["Ga", 0.0012, 0.7477, 0.3324], ["Ga", 0.2493, 0.5006, 0.3325], ["Ga", 0.5018, 0.2495, 0.3361], ["Ga", 0.7447, 0.9956, 0.3341], ["Ga", 0.505, 0.7525, 0.3345], ["Ga", 0.7509, 0.5065, 0.3352], ["As", 0.125, 0.125, 0.2922], ["As", 0.375, 0.375, 0.2922], ["As", 0.125, 0.625, 0.2922], ["As", 0.375, 0.875, 0.2922], ["As", 0.625, 0.125, 0.2922], ["As", 0.875, 0.375, 0.2922], ["As", 0.625, 0.625, 0.2922], ["As", 0.875, 0.875, 0.2922], ["Ga", 0.0, 0.0, 0.2504], ["Ga", 0.25, 0.25, 0.2504], ["Ga", 0.0, 0.5, 0.2504], ["Ga", 0.25, 0.75, 0.2504], ["Ga", 0.5, 0.0, 0.2504], ["Ga", 0.75, 0.25, 0.2504], ["Ga", 0.5, 0.5, 0.2504], ["Ga", 0.75, 0.75, 0.2504], ["As", 0.125, 0.375, 0.2087], ["As", 0.375, 0.125, 0.2087], ["As", 0.125, 0.875, 0.2087], ["As", 0.375, 0.625, 0.2087], ["As", 0.625, 0.375, 0.2087], ["As", 0.875, 0.125, 0.2087], ["As", 0.625, 0.875, 0.2087], ["As", 0.875, 0.625, 0.2087], ["Ga", 0.0, 0.25, 0.1669], ["Ga", 0.25, 0.0, 0.1669], ["Ga", 0.0, 0.75, 0.1669], ["Ga", 0.25, 0.5, 0.1669], ["Ga", 0.5, 0.25, 0.1669], ["Ga", 0.75, 0.0, 0.1669], ["Ga", 0.5, 0.75, 0.1669], ["Ga", 0.75, 0.5, 0.1669], ["As", 0.125, 0.125, 0.1252], ["As", 0.375, 0.375, 0.1252], ["As", 0.125, 0.625, 0.1252], ["As", 0.375, 0.875, 0.1252], ["As", 0.625, 0.125, 0.1252], ["As", 0.875, 0.375, 0.1252], ["As", 0.625, 0.625, 0.1252], ["As", 0.875, 0.875, 0.1252], ["Ga", 0.9996, 0.9999, 0.085], ["Ga", 0.2508, 0.2487, 0.0858], ["Ga", 0.9997, 0.5038, 0.0833], ["Ga", 0.25, 0.7538, 0.0828], ["Ga", 0.4979, 0.0023, 0.0828], ["Ga", 0.7471, 0.2508, 0.0833], ["Ga", 0.5069, 0.4999, 0.0822], ["Ga", 0.752, 0.7441, 0.082], ["As", 0.1249, 0.3704, 0.0464], ["As", 0.3635, 0.1235, 0.042], ["As", 0.1244, 0.8829, 0.0423], ["As", 0.3846, 0.6327, 0.0396], ["As", 0.6347, 0.3793, 0.0376], ["As", 0.8808, 0.1303, 0.0449], ["As", 0.6299, 0.879, 0.0397], ["As", 0.876, 0.6203, 0.038], ["Ga", 0.0053, 0.2508, 0.0007], ["Ga", 0.2034, 0.0372, 0.9987], ["Ga", 0.9908, 0.7679, 0.002], ["Ga", 0.2536, 0.4913, 0.009], ["Ga", 0.4762, 0.2695, 0.0071], ["Ga", 0.7728, 0.9996, 0.0033], ["Ga", 0.5049, 0.7628, 0.9971], ["Ga", 0.7992, 0.4613, 0.9927], ["Ti", 0.8273, 0.3846, 0.601], ["B", 0.6583, 0.0978, 0.4692], ["O", 0.3052, 0.1867, 0.7819], ["B", 0.8377, 0.007, 0.7527], ["O", 0.0559, 0.0233, 0.8584], ["B", 0.6731, 0.1856, 0.8665], ["O", 0.1504, 0.0425, 0.7802], ["B", 0.1209, 0.6585, 0.7903], ["O", 0.3622, 0.2696, 0.9211], ["B", 0.842, 0.7256, 0.8939], ["B", 0.9191, 0.2581, 0.4703], ["O", 0.4035, 0.0684, 0.9125], ["B", 0.3165, 0.6362, 0.7628], ["Ti", 0.5601, 0.9166, 0.4972], ["B", 0.4805, 0.6837, 0.6337], ["O", 0.8123, 0.8573, 0.6078], ["B", 0.4334, 0.9469, 0.7185], ["O", 0.3935, 0.5493, 0.773], ["B", 0.3465, 0.2963, 0.7891], ["B", 0.3389, 0.6522, 0.6889], ["O", 0.7128, 0.2485, 0.6932], ["B", 0.6427, 0.5376, 0.6454], ["O", 0.147, 0.7198, 0.5298], ["O", 0.7319, 0.6603, 0.4502], ["O", 0.7785, 0.1009, 0.7369], ["B", 0.6076, 0.2159, 0.6777], ["O", 0.3002, 0.3618, 0.8207], ["O", 0.057, 0.7214, 0.8168], ["O", 0.9018, 0.4626, 0.7797], ["B", 0.2328, 0.1064, 0.8006], ["B", 0.3461, 0.3741, 0.9405], ["O", 0.2468, 0.7674, 0.453], ["O", 0.8155, 0.428, 0.5508], ["O", 0.916, 0.5313, 0.5034], ["B", 0.4219, 0.3153, 0.654], ["B", 0.894, 0.8851, 0.9396], ["B", 0.0589, 0.7751, 0.5079], ["O", 0.4418, 0.6871, 0.6722], ["B", 0.0283, 0.7125, 0.5994], ["O", 0.5444, 0.0586, 0.4601], ["O", 0.6505, 0.6726, 0.743], ["O", 0.0451, 0.3913, 0.7375], ["B", 0.4272, 0.1727, 0.9293], ["B", 0.3413, 0.1567, 0.605], ["O", 0.9234, 0.7599, 0.8663], ["O", 0.6604, 0.0767, 0.8493], ["B", 0.992, 0.2818, 0.7385], ["O", 0.6541, 0.1954, 0.906], ["O", 0.1073, 0.4558, 0.8397], ["O", 0.5652, 0.6041, 0.623], ["O", 0.0616, 0.7432, 0.9543], ["O", 0.2998, 0.9664, 0.9624], ["O", 0.9983, 0.7072, 0.4818], ["O", 0.0258, 0.8892, 0.514], ["O", 0.1392, 0.0071, 0.5974], ["B", 0.1478, 0.6603, 0.953], ["Ti", 0.8784, 0.9597, 0.5092], ["B", 0.2604, 0.4607, 0.5333], ["B", 0.7363, 0.9861, 0.8573], ["B", 0.0077, 0.4818, 0.761], ["O", 0.7476, 0.4735, 0.8251], ["B", 0.6239, 0.6705, 0.4669], ["B", 0.1347, 0.119, 0.5843], ["O", 0.7158, 0.4276, 0.8933], ["O", 0.77, 0.0082, 0.6548], ["O", 0.5845, 0.1058, 0.6633], ["B", 0.6361, 0.1451, 0.9416], ["O", 0.6652, 0.5667, 0.6837], ["O", 0.0751, 0.8167, 0.6124], ["B", 0.8017, 0.1977, 0.7141], ["O", 0.5055, 0.9444, 0.5453], ["O", 0.0405, 0.1876, 0.5756], ["B", 0.2609, 0.6854, 0.5256], ["B", 0.9199, 0.1589, 0.5725], ["O", 0.6068, 0.7704, 0.491], ["O", 0.3739, 0.0436, 0.6083], ["O", 0.8997, 0.3486, 0.9774], ["B", 0.3245, 0.5862, 0.9205], ["O", 0.8099, 0.8428, 0.5383], ["O", 0.8283, 0.7921, 0.9271], ["O", 0.1979, 0.2458, 0.467], ["O", 0.9072, 0.2556, 0.7115], ["O", 0.2478, 0.0847, 0.8399], ["O", 0.8594, 0.6452, 0.8117], ["O", 0.9561, 0.0035, 0.7601], ["O", 0.1376, 0.0514, 0.4443], ["B", 0.9972, 0.5855, 0.4799], ["B", 0.5942, 0.8187, 0.8504], ["O", 0.6979, 0.2815, 0.844], ["B", 0.9562, 0.9921, 0.8784], ["Ti", 0.4656, 0.9171, 0.5959], ["O", 0.2396, 0.6771, 0.7906], ["O", 0.7066, 0.0136, 0.4943], ["B", 0.6223, 0.5749, 0.7208], ["O", 0.8791, 0.9102, 0.4494], ["B", 0.0721, 0.4981, 0.6191], ["Ti", 0.2083, 0.2705, 0.526], ["O", 0.7034, 0.4489, 0.6275], ["O", 0.5755, 0.8143, 0.8105], ["O", 0.1686, 0.4339, 0.632], ["B", 0.2591, 0.476, 0.6544], ["O", 0.9555, 0.9628, 0.9176], ["O", 0.2993, 0.5733, 0.5346], ["B", 0.0437, 0.083, 0.768], ["O", 0.5231, 0.7879, 0.9453], ["O", 0.076, 0.5801, 0.7632], ["Ti", 0.6381, 0.8207, 0.7619], ["O", 0.2189, 0.973, 0.8984], ["O", 0.8885, 0.0674, 0.5493], ["O", 0.1748, 0.1073, 0.5135], ["O", 0.088, 0.6133, 0.6094], ["O", 0.3948, 0.2497, 0.6216], ["B", 0.7438, 0.5316, 0.9126], ["O", 0.4388, 0.6175, 0.9151], ["O", 0.7027, 0.1985, 0.4566], ["O", 0.9348, 0.1396, 0.4687], ["O", 0.2409, 0.1841, 0.5812], ["O", 0.3376, 0.363, 0.5299], ["B", 0.4631, 0.4612, 0.7587], ["O", 0.5603, 0.4821, 0.7366], ["O", 0.8533, 0.0106, 0.8585], ["O", 0.3816, 0.3876, 0.4388], ["O", 0.7324, 0.541, 0.9519], ["O", 0.2564, 0.5882, 0.6687], ["O", 0.5224, 0.3004, 0.6752], ["O", 0.8918, 0.8995, 0.9809], ["B", 0.722, 0.3966, 0.8546], ["B", 0.8501, 0.8035, 0.5738], ["B", 0.2004, 0.4083, 0.8309], ["O", 0.3433, 0.9933, 0.7063], ["O", 0.5966, 0.9395, 0.6236], ["O", 0.421, 0.8865, 0.4611], ["O", 0.7817, 0.6231, 0.8891], ["B", 0.6515, 0.018, 0.6477], ["B", 0.1744, 0.0252, 0.8656], ["O", 0.9619, 0.9855, 0.6322], ["B", 0.9462, 0.7061, 0.831], ["O", 0.4346, 0.7627, 0.6074], ["O", 0.9248, 0.3152, 0.5058], ["B", 0.306, 0.0001, 0.9244], ["O", 0.6941, 0.8751, 0.8635], ["O", 0.3006, 0.4665, 0.9207], ["O", 0.032, 0.2037, 0.7658], ["O", 0.9654, 0.4439, 0.6175], ["O", 0.5195, 0.762, 0.875], ["O", 0.8421, 0.2236, 0.5942], ["B", 0.3374, 0.8058, 0.4749], ["O", 0.2387, 0.6685, 0.9255], ["O", 0.5215, 0.1829, 0.9572], ["O", 0.7081, 0.0747, 0.9606], ["O", 0.9282, 0.7111, 0.5765], ["O", 0.8958, 0.3305, 0.4363], ["B", 0.4946, 0.7257, 0.9125], ["O", 0.1121, 0.1517, 0.9784], ["O", 0.0661, 0.5289, 0.4537], ["O", 0.3459, 0.7651, 0.5129], ["O", 0.1445, 0.4195, 0.5343], ["B", 0.8879, 0.4253, 0.5187], ["B", 0.0564, 0.9344, 0.6136], ["B", 0.8475, 0.9474, 0.6312], ["O", 0.4332, 0.3451, 0.7667], ["O", 0.5313, 0.8994, 0.7307], ["B", 0.8379, 0.5277, 0.8061], ["O", 0.5325, 0.5965, 0.4611], ["O", 0.3681, 0.3813, 0.9807], ["O", 0.147, 0.5718, 0.9801], ["B", 0.1646, 0.1248, 0.474], ["O", 0.3165, 0.6866, 0.7266], ["O", 0.7722, 0.9076, 0.7613], ["O", 0.3539, 0.4084, 0.6655]]}, "definitions": "The barrier for holes is the channel's valence edge less the insulator's, and that for electrons is the insulator's conduction edge less the channel's. By our own rule, the glass's valence edge passes over one filled level for every 20 anions, which in oxides usually puts it 0.2 to 0.7 eV under the highest, and with nitrogen can put it further. Its conduction edge passes over up to as many empty levels that are spread over fewer than ten atoms.", "run_times": ["r²SCAN and HSE06 on the channel's crystal in our DFT code (8 atoms): 46 s on 16 vCPUs (Intel Xeon).", "melt, quench and vibrations of the glass with PET-MAD, 6 runs (130 atoms): 2,050 to 2,421 s each on 4 vCPUs (Intel Xeon).", "r²SCAN relaxation of the glass in our DFT code, 6 runs (130 atoms): 234 to 874 s each on 16 vCPUs (AMD EPYC).", "levels of the glass in our DFT code, once with HSE06 and twice with dielectric-dependent PBE0, 6 runs (130 atoms): 256 to 439 s each on 16 vCPUs (AMD EPYC).", "melt and quench of the insulator on the channel with PET-MAD, 10 runs (258 atoms): 998 to 2,113 s each on 16 vCPUs (AMD EPYC, Intel Xeon).", "r²SCAN relaxation of the stack in our DFT code, 10 runs (258 atoms): 257 to 574 s each on 16 vCPUs (AMD EPYC, Intel Xeon)."]}